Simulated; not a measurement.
{"material": "amorphous SiO₂/largely crystalline HfO₂ with an oxide layer of 50% In and 50% Li", "family": "dipole layers between amorphous silica and largely crystalline hafnia", "design": {"dopant": "Li", "codopant": "In", "share": 50}, "added_cations_1e14_per_cm2": {"In": 3.63, "Li": 3.63}, "method": "Learned potentials made this structure. NEP89 quenched the two films, and PET-MAD relaxed them, and then, with every mass set to 25 u, melted the middle of the stack at 5000 K, held it at 3200 K for 4.5 ps, cooled it to 1400 K in 9 ps and then to 100 K, and relaxed it. r²SCAN at 500 eV (PAW, Γ point, dipole correction) then relaxed it for up to 12 steps, towards 0.12 eV/Å. Atoms tagged 0 stayed where the potentials put them, and those tagged 2 moved as one body. The undoped stacks' and crystalline oxides' values were calculated beforehand in the DFT code, with the same PAW files. A threshold shift is the vacuum step of a blank, which is the same stack with a layer of HfO₂, less this stack's.", "check_against_measurements": "This method missed its check: for six elements, differences between mean shifts were 0.32 V off, where 0.25 was allowed and predicting no change gives 0.44. That supports a large change's direction, and not its size. The other quantities are unchecked. No measured shift was compared for In. No measured shift was compared for Li.", "limits": "There is no silicon channel, gate metal or fixed charge, and the layer was put at the interface by hand. The potentials have no explicit long-range electrostatics. PET-MAD's energies favour large dipoles more than r²SCAN's do, so it probably exaggerates differences between layers. The slab's free faces can set its gap. The melt's height is fixed by an assumed volume for each oxide, which the added thickness mostly repeats.", "note": "This is one small glass. Its step scatters from glass to glass by 0.6 to 1.2 V, depending on the layer, so only the mean of many is a prediction. A state's shares are as the DFT code divides it among the atoms, and another division would give other shares.", "zero_of_the_shifts": "The blank only adds HfO₂ to HfO₂, which should shift nothing, yet its vacuum step lies 0.26 ± 0.05 V from that of the stack with no layer, for an unknown cause. So the zero of these shifts is unsure by about that much, and those from the blank were mostly more negative than the measured ones.", "threshold_shift_of_all_cells_V": {"mean": -0.662, "standard_error": 0.074, "cells": 127, "mean_from_the_stack_with_no_layer": -0.394}, "r2SCAN": {"vacuum_step_hafnia_less_silica_eV": -2.292, "slab_gap_eV": 2.667, "highest_filled_state_shares": {"Si": 0.05, "O": 0.92, "Hf": 0.0, "In": 0.0, "Li": 0.03}, "lowest_empty_state_shares": {"Si": 0.02, "O": 0.5, "Hf": 0.05, "In": 0.41, "Li": 0.02}, "threshold_shift_V": 0.359, "largest_force_left_eV_per_angstrom": 0.099, "dopants": {"In": {"effective_coordination_number": 4.21, "oxygen_bond_angstrom": 2.087, "share_of_its_oxygens_on_Si": 0.38, "share_of_its_oxygens_on_Hf": 0.62}, "Li": {"effective_coordination_number": 2.54, "oxygen_bond_angstrom": 1.898, "share_of_its_oxygens_on_Si": 0.67, "share_of_its_oxygens_on_Hf": 0.44}}, "Si_O_Si_bridges": 43, "oxygens_on_one_Si": 10, "O_O_bonds": 0}, "structure_from_the_learned_potentials": {"cell_angstrom": [10.5, 10.5, 28.0], "elements": "Si O O O O Si Si O O O Si O Si O O Si Si O Si Si O O O O O O O Si O O Si O O O O O O O Si O Si Si O O Si O Si O O O O Si O O O O Si O O O Si O O Si O O Si O O Si Si Si O Hf Hf O O O O O O O O Hf O Hf O O O O O Hf O Hf O Hf O O O O O Hf Hf O O Hf Hf O O O O O Hf Hf O O O O Hf Hf O O O O Hf Hf O O O O Hf Hf O O Hf Hf O Hf Hf O O O Hf O O In In Li O Li O O In Li O Li O O O In", "tags": "0000010110110111001010101011001011000011011001010110110111100001101001002212221211111122212121211221211122121112221111221221121112222221122122111111111111111111", "positions_angstrom": [[2.89, 8.423, 5.702], [7.888, 6.806, 6.05], [8.286, 2.009, 7.028], [9.665, 8.575, 5.554], [4.387, 8.602, 5.126], [9.582, 4.272, 14.083], [6.776, 9.222, 8.583], [4.28, 3.68, 9.599], [0.047, 2.9, 10.679], [8.072, 8.752, 7.719], [0.988, 0.142, 12.59], [8.049, 6.778, 10.652], [1.938, 3.24, 6.769], [7.299, 0.146, 9.173], [5.734, 7.45, 15.193], [8.976, 5.726, 9.871], [1.843, 8.073, 8.243], [3.144, 2.26, 6.289], [5.125, 8.249, 13.958], [1.388, 6.0, 6.244], [5.954, 1.977, 10.459], [4.971, 0.527, 5.537], [1.655, 9.183, 12.875], [1.742, 9.541, 5.344], [10.499, 6.003, 10.329], [8.966, 5.626, 8.238], [8.41, 4.302, 10.502], [9.074, 3.067, 11.29], [0.643, 9.047, 7.702], [0.4, 2.81, 6.465], [0.661, 1.548, 9.999], [2.182, 4.626, 6.006], [4.206, 9.484, 11.413], [9.084, 3.316, 12.869], [7.006, 9.18, 5.292], [5.868, 2.868, 5.981], [1.496, 6.551, 7.775], [10.315, 5.756, 5.946], [2.071, 7.76, 13.483], [6.138, 8.423, 9.834], [8.16, 8.385, 6.125], [7.109, 0.854, 10.604], [8.71, 3.735, 15.4], [10.125, 0.452, 6.074], [8.85, 5.644, 6.615], [2.248, 2.031, 10.183], [0.329, 9.528, 6.164], [1.978, 7.713, 9.846], [4.987, 1.571, 8.04], [8.411, 1.63, 11.078], [1.616, 6.69, 12.332], [9.874, 1.693, 7.046], [0.515, 0.271, 10.997], [6.755, 10.227, 11.695], [2.157, 7.042, 5.266], [6.035, 7.911, 12.562], [5.677, 9.022, 11.3], [2.318, 4.939, 10.563], [10.192, 0.102, 13.595], [5.635, 9.435, 7.456], [4.702, 1.822, 6.448], [6.578, 3.609, 8.342], [3.113, 8.473, 7.319], [1.511, 6.369, 10.732], [2.045, 1.247, 13.009], [1.97, 3.516, 8.354], [2.687, 3.569, 9.769], [10.328, 1.296, 8.531], [8.047, 4.34, 6.151], [5.458, 2.708, 9.119], [7.188, 3.207, 6.873], [5.518, 9.542, 5.843], [3.469, 2.186, 21.046], [10.468, 0.715, 22.439], [1.583, 7.759, 17.178], [6.964, 2.185, 21.05], [5.214, 4.673, 22.816], [5.219, 7.114, 22.867], [5.129, 8.85, 19.192], [5.22, 9.922, 22.812], [8.283, 1.032, 15.606], [5.453, 2.613, 15.416], [8.867, 8.824, 19.168], [3.467, 10.103, 18.738], [8.7, 6.123, 18.99], [10.446, 5.046, 18.733], [10.465, 4.713, 20.859], [10.463, 7.437, 21.054], [10.474, 9.964, 20.855], [3.33, 1.042, 17.221], [1.721, 9.919, 22.81], [9.722, 10.202, 15.422], [3.466, 4.714, 20.86], [3.522, 4.868, 18.803], [10.466, 2.188, 21.053], [7.028, 4.89, 18.669], [1.612, 0.884, 19.083], [3.467, 7.434, 21.056], [8.714, 4.673, 22.814], [8.606, 0.869, 18.496], [6.971, 7.432, 21.047], [1.75, 2.272, 17.662], [8.643, 7.526, 17.359], [1.659, 8.804, 19.109], [1.721, 1.861, 22.862], [3.469, 0.715, 22.437], [5.059, 2.232, 17.516], [8.713, 7.117, 22.874], [7.334, 5.927, 16.88], [9.083, 5.793, 13.758], [5.218, 3.593, 19.207], [3.473, 9.959, 20.855], [6.967, 5.967, 22.443], [8.715, 3.303, 21.341], [2.002, 6.103, 18.313], [1.394, 7.513, 14.986], [10.406, 6.396, 17.052], [5.104, 9.881, 14.131], [6.966, 0.717, 22.441], [8.716, 8.553, 21.338], [5.103, 0.907, 19.158], [1.714, 4.669, 22.815], [8.721, 9.926, 22.806], [5.148, 5.986, 18.384], [8.919, 2.492, 17.126], [1.716, 8.55, 21.338], [8.865, 8.431, 15.439], [0.129, 1.153, 16.861], [6.09, 0.536, 17.019], [5.214, 1.866, 22.869], [5.216, 3.305, 21.341], [5.22, 8.551, 21.34], [1.71, 7.112, 22.868], [6.967, 9.963, 20.858], [10.462, 5.965, 22.444], [6.812, 10.21, 18.735], [1.705, 3.634, 19.255], [1.717, 3.303, 21.339], [3.464, 5.965, 22.446], [8.851, 3.6, 19.048], [8.715, 1.866, 22.868], [6.968, 4.71, 20.859], [10.376, 10.272, 18.787], [6.965, 3.303, 17.365], [3.375, 3.596, 17.261], [7.408, 6.171, 12.472], [5.271, 7.662, 17.168], [0.86, 4.99, 15.928], [0.64, 4.131, 14.368], [9.971, 7.143, 14.62], [3.398, 8.629, 17.147], [3.649, 7.674, 13.705], [6.677, 4.422, 15.31], [1.67, 2.978, 13.34], [0.175, 3.672, 17.234], [3.631, 0.164, 12.662], [7.02, 8.685, 17.45], [0.062, 9.117, 17.115], [6.193, 4.946, 13.457], [6.288, 0.762, 14.986]]}, "structure_after_r2SCAN": {"cell_angstrom": [10.5, 10.5, 28.0], "elements": "Si O O O O Si Si O O O Si O Si O O Si Si O Si Si O O O O O O O Si O O Si O O O O O O O Si O Si Si O O Si O Si O O O O Si O O O O Si O O O Si O O Si O O Si O O Si Si Si O Hf Hf O O O O O O O O Hf O Hf O O O O O Hf O Hf O Hf O O O O O Hf Hf O O Hf Hf O O O O O Hf Hf O O O O Hf Hf O O O O Hf Hf O O O O Hf Hf O O Hf Hf O Hf Hf O O O Hf O O In In Li O Li O O In Li O Li O O O In", "tags": "0000010110110111001010101011001011000011011001010110110111100001101001002212221211111122212121211221211122121112221111221221121112222221122122111111111111111111", "positions_angstrom": [[2.89, 8.423, 5.702], [7.888, 6.806, 6.05], [8.286, 2.009, 7.028], [9.665, 8.575, 5.554], [4.387, 8.602, 5.126], [9.382, 4.368, 13.931], [6.776, 9.222, 8.583], [4.275, 3.714, 9.581], [0.006, 2.971, 10.614], [8.072, 8.752, 7.719], [0.888, 0.213, 12.523], [8.04, 6.878, 10.534], [1.938, 3.24, 6.769], [7.274, 0.155, 9.159], [5.492, 7.416, 15.054], [8.954, 5.769, 9.837], [1.843, 8.073, 8.243], [3.144, 2.26, 6.289], [4.943, 8.262, 13.817], [1.388, 6.0, 6.244], [5.934, 2.011, 10.455], [4.971, 0.527, 5.537], [1.599, 9.273, 12.789], [1.742, 9.541, 5.344], [10.476, 5.982, 10.276], [8.966, 5.626, 8.238], [8.337, 4.374, 10.494], [9.022, 3.103, 11.207], [0.643, 9.047, 7.702], [0.4, 2.81, 6.465], [0.646, 1.609, 9.967], [2.182, 4.626, 6.006], [4.132, 9.632, 11.265], [8.977, 3.297, 12.786], [7.006, 9.18, 5.292], [5.868, 2.868, 5.981], [1.496, 6.551, 7.775], [10.315, 5.756, 5.946], [1.915, 7.817, 13.371], [6.108, 8.451, 9.831], [8.16, 8.385, 6.125], [7.082, 0.88, 10.571], [8.426, 3.885, 15.201], [10.125, 0.452, 6.074], [8.85, 5.644, 6.615], [2.229, 2.084, 10.218], [0.329, 9.528, 6.164], [1.968, 7.725, 9.844], [4.987, 1.571, 8.04], [8.404, 1.656, 10.965], [1.428, 6.734, 12.274], [9.874, 1.693, 7.046], [0.476, 0.32, 10.932], [6.693, 10.286, 11.689], [2.157, 7.042, 5.266], [5.888, 7.971, 12.462], [5.587, 9.112, 11.236], [2.312, 4.975, 10.562], [10.033, 0.127, 13.426], [5.635, 9.435, 7.456], [4.702, 1.822, 6.448], [6.578, 3.609, 8.342], [3.113, 8.473, 7.319], [1.464, 6.379, 10.686], [1.904, 1.328, 13.008], [1.97, 3.516, 8.354], [2.685, 3.604, 9.768], [10.328, 1.296, 8.531], [8.047, 4.34, 6.151], [5.441, 2.725, 9.103], [7.188, 3.207, 6.873], [5.518, 9.542, 5.843], [3.152, 2.376, 20.771], [10.151, 0.906, 22.164], [1.279, 7.924, 16.971], [6.647, 2.376, 20.776], [4.896, 4.863, 22.541], [4.902, 7.304, 22.592], [4.811, 9.021, 18.923], [4.903, 10.113, 22.537], [7.985, 1.177, 15.331], [5.178, 2.752, 15.155], [8.564, 8.995, 18.902], [3.151, 10.306, 18.465], [8.382, 6.284, 18.759], [10.128, 5.21, 18.476], [10.148, 4.904, 20.584], [10.146, 7.627, 20.779], [10.156, 10.155, 20.58], [3.01, 1.21, 16.942], [1.404, 10.11, 22.535], [9.406, 10.326, 15.202], [3.149, 4.904, 20.585], [3.219, 5.02, 18.524], [10.149, 2.378, 20.778], [6.719, 5.035, 18.41], [1.307, 1.057, 18.813], [3.15, 7.625, 20.781], [8.397, 4.863, 22.54], [8.28, 1.023, 18.238], [6.654, 7.623, 20.773], [1.431, 2.439, 17.386], [8.324, 7.647, 17.095], [1.338, 8.982, 18.863], [1.404, 2.052, 22.587], [3.152, 0.906, 22.162], [4.739, 2.394, 17.216], [8.395, 7.308, 22.599], [7.087, 6.021, 16.635], [8.871, 5.861, 13.528], [4.894, 3.751, 18.933], [3.156, 10.15, 20.58], [6.65, 6.157, 22.168], [8.398, 3.493, 21.066], [1.71, 6.27, 18.08], [1.188, 7.584, 14.842], [10.11, 6.561, 16.838], [4.863, 9.881, 14.027], [6.648, 0.908, 22.167], [8.399, 8.743, 21.064], [4.795, 1.081, 18.876], [1.397, 4.86, 22.54], [8.403, 10.116, 22.532], [4.851, 6.144, 18.129], [8.611, 2.65, 16.876], [1.399, 8.741, 21.064], [8.585, 8.537, 15.183], [-0.198, 1.3, 16.625], [5.754, 0.662, 16.739], [4.897, 2.056, 22.594], [4.898, 3.495, 21.066], [4.902, 8.741, 21.065], [1.393, 7.302, 22.593], [6.65, 10.153, 20.583], [10.145, 6.156, 22.169], [6.509, 10.376, 18.45], [1.411, 3.795, 18.986], [1.4, 3.494, 21.064], [3.146, 6.155, 22.171], [8.531, 3.764, 18.791], [8.397, 2.056, 22.593], [6.651, 4.901, 20.585], [10.063, 10.439, 18.521], [6.651, 3.436, 17.12], [3.057, 3.765, 16.969], [7.201, 6.183, 12.218], [4.928, 7.849, 16.963], [0.668, 5.207, 15.734], [0.437, 4.252, 14.247], [9.721, 7.293, 14.309], [3.075, 8.834, 16.892], [3.487, 7.653, 13.539], [6.393, 4.592, 15.058], [1.525, 3.091, 13.259], [-0.137, 3.833, 16.997], [3.459, 0.17, 12.593], [6.716, 8.826, 17.195], [-0.231, 9.278, 16.859], [5.959, 4.973, 13.163], [6.008, 0.898, 14.708]]}, "run_times": ["melt and quench of 2 cells with the learned potential PET-MAD, 64 runs (160 atoms): 4,083 to 8,524 s each on 4 vCPUs (AMD EPYC).", "r²SCAN relaxation, 127 runs (160 atoms): 105 to 904 s each on 16 vCPUs (AMD EPYC, Intel Xeon).", "HSE06 single point, 4 runs (160 atoms): 442 to 1,433 s each on 16 vCPUs (AMD EPYC, Intel Xeon)."]}